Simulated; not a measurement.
{"formula": "PdH6C4O4", "space_group": "P2_1/m", "property": "electronic permittivity and Born charges", "method": {"name": "HSE06 perturbation theory, with the ions held, on the structure from r²SCAN+rVV10", "program": "dft", "known_error": "In our tests of HSE06 on 19 crystals without moments, the electronic permittivity was typically 2% from the measured one, and at worst 35% too low, but no tested crystal was molecular or hydrogen-bonded."}, "notes": ["The indices and the reflectance, at normal incidence, hold well below the gap and above the vibrations, and the polarisability is by Clausius and Mossotti's relation. A single permittivity is a mean over directions, and the single index and the reflectance follow from the mean electronic permittivity. The principal indices are listed lowest first, and the birefringence is their spread.", "Tensors have x along a and y in the plane of a and b, and a Born tensor is that of the atom at its site's listed position, with a row for each direction of the field. An element's sites are numbered in the structure's order."], "caution": "Some of these results are doubtful; see the notes after them.", "values": {"electronic_permittivity": 2.62, "refractive_index": 1.62, "principal_refractive_indices": [1.571, 1.613, 1.667], "birefringence": 0.096, "reflectance_below_the_gap": 0.056, "electronic_polarisability_Å3_per_formula_unit": 13.6, "electronic_permittivity_tensor": [[2.58, 0, -0.05], [0, 2.78, 0], [-0.05, 0, 2.49]], "born_charges_e": [{"site": "Pd", "mean": 1.6, "tensor": [[1.81, 0.63, -0.12], [0.92, 1.3, -0.28], [-0.03, -0.22, 1.68]]}, {"site": "H1", "mean": 0.02, "tensor": [[-0.07, 0, 0], [0, 0.11, 0], [-0.03, 0, 0.02]]}, {"site": "H2", "mean": 0.03, "tensor": [[0.05, 0, 0], [0, 0.11, 0], [-0.05, 0, -0.08]]}, {"site": "H3", "mean": 0.08, "tensor": [[0.09, -0.01, 0.07], [0.03, 0.02, -0.04], [0.07, -0.03, 0.12]]}, {"site": "H4", "mean": 0.06, "tensor": [[0.1, 0.03, -0.02], [0, 0.02, 0.02], [-0.04, 0.03, 0.08]]}, {"site": "C1", "mean": 1.74, "tensor": [[0.64, 0, -0.51], [0, 3.41, 0], [-0.59, 0, 1.16]]}, {"site": "C2", "mean": -0.21, "tensor": [[-0.17, 0, 0.13], [0, -0.18, 0], [0.27, 0, -0.29]]}, {"site": "C3", "mean": 1.69, "tensor": [[1.36, 0, 0.44], [0, 3.18, 0], [0.32, 0, 0.52]]}, {"site": "C4", "mean": -0.18, "tensor": [[-0.31, 0, -0.18], [0, -0.18, 0], [-0.09, 0, -0.04]]}, {"site": "O1", "mean": -1.26, "tensor": [[-0.58, -0.24, 0.47], [-0.4, -2.0, 0.72], [0.4, 0.51, -1.2]]}, {"site": "O2", "mean": -1.22, "tensor": [[-1.27, -0.52, -0.4], [-0.75, -1.91, -0.39], [-0.33, -0.25, -0.48]]}]}, "structure": {"cell": {"a": 7.353, "b": 5.775, "c": 7.705, "beta": 97.21}, "sites": [["Pd", "2a", 0, 0, 0], ["H", "2e", 0.3534, 0.25, 0.5805], ["H", "2e", 0.543, 0.25, 0.3552], ["H", "4f", 0.1707, 0.0954, 0.46], ["H", "4f", 0.3989, 0.5965, 0.8287], ["C", "2e", 0.1132, 0.25, 0.7005], ["C", "2e", 0.2057, 0.25, 0.5377], ["C", "2e", 0.3344, 0.25, 0.1377], ["C", "2e", 0.5327, 0.25, 0.2124], ["O", "4f", 0.0814, 0.0539, 0.7634], ["O", "4f", 0.2595, 0.0538, 0.1099]], "relaxed_in": "r²SCAN+rVV10", "starting_structure": "a measured one from the Crystallography Open Database"}, "ground_state": {"method": "r²SCAN+rVV10", "program": "dft", "energy_above_hull_meV_per_atom": 184, "magnetic_order": "none"}, "notes_on_the_results": {"notes": ["Where the gap without exact exchange is narrow or closed, as it is here, HSE06's electronic permittivity can be far off.", "The structure's stability wasn't tested in HSE06. In r²SCAN+rVV10 a vibration at Γ is imaginary, at 107i cm⁻¹.", "The remaining notes are on the crystal's structure and ground state.", "Its volume ends 6% smaller than in the measured structure from which it began. The calculation leaves out thermal and zero-point expansion.", "In our tests on compounds of Rh, Ir, Pd, Pt or Au with oxygen or a halogen, so narrow a gap in r²SCAN+rVV10 was typically 45 to 65% narrower than HSE06's, which may itself be too wide."]}, "run_times": {"this_property": ["HSE06 single point (30 atoms, 24 k-points): 20 s on 16 vCPUs (AMD EPYC).", "HSE06 DFPT permittivity and Born charges with their ground state (30 atoms, 24 k-points, further k-points of its own for the field's response): 66 s on 32 vCPUs (AMD EPYC).", "Together these used 41 vCPU-minutes."]}}